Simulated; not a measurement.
{"formula": "Fe3Ga", "space_group": "Fm-3m", "property": "relaxed structure and ground state", "method": {"name": "rVV10", "program": "VASP 6.6.1", "in_general": "The crystal is relaxed with density functional theory in VASP, a plane-wave PAW code, using rVV10, a nonlocal van der Waals functional, with spin. DFT starts from a learned potential's guess (PET-MAD or PET-OMat) where that lies near the starting structure, and from the starting structure too where the guess goes far. A few collinear magnetic orders are tried wherever a moment survives, and the relaxation keeps the starting symmetry unless such an order lowers it. All this is at 0 K, for perfectly ordered crystals, without zero-point energy, spin–orbit coupling or a Hubbard U. VASP gives the energies, forces and stresses, and our own optimiser moves the atoms and the cell, with the stress corrected for the finite cutoff.", "caveats": ["This functional's exchange is a GGA's, which makes a magnetic insulator's gap far too narrow, or closes it. In our test rev-vdW-DF2 gave NiCl₂ 1.0 eV, where HSE06 gave 4.2.", "Fe–Ga crystals of this composition are usually body-centred cubic, and only partly ordered. This is their fully ordered form, in Fm-3m, with the same cubic axes."]}, "notes": ["This functional's exchange is a GGA's, which makes a magnetic insulator's gap far too narrow, or closes it. In our test rev-vdW-DF2 gave NiCl₂ 1.0 eV, where HSE06 gave 4.2."], "structure": {"cell": {"a": 5.775}, "sites": [["Fe", "4a", 0, 0, 0], ["Fe", "8c", 0.25, 0.25, 0.25], ["Ga", "4b", 0.5, 0.5, 0.5]], "relaxed_in": "rVV10", "starting_structure": "a calculated one from the Materials Project", "before_relaxation": {"space_group": "Fm-3m", "cell": {"a": 5.783}, "sites": [["Fe", "4a", 0, 0, 0], ["Fe", "8c", 0.25, 0.25, 0.25], ["Ga", "4b", 0.5, 0.5, 0.5]]}}, "values": {"volume_Å3_per_atom": 12.04, "density_g_per_cm3": 8.18, "formation_energy_eV_per_atom": -0.054, "band_gap_eV": 0.0, "magnetic_order": "ferromagnetic", "net_spin_moment_μB_per_formula_unit": 5.98, "largest_atomic_spin_moment_μB": 2.39}, "notes_on_the_results": {"notes": ["Relaxed Fe₃Ga: space group Fm-3m, 4 atoms in the primitive cell, 12.04 Å³ per atom, 8.18 g/cm³", "Neighbours: Fe1 has 8 Fe at 2.50 Å and 6 Ga at 2.89 Å. Fe2 has 10 Fe (4 at 2.50 and 6 at 2.89 Å) and 4 Ga at 2.50 Å. Ga has 14 Fe (8 at 2.50 and 6 at 2.89 Å).", "Formation energy: −0.054 eV per atom, from ferromagnetic bcc Fe (space group Im-3m) and α-Ga (space group Cmce).", "Magnetism: ferromagnetic, with a net moment of 5.98 μB per formula unit (μ₀M = 1.446 T). The moments within atomic spheres, whose radii are about 0.4 of each atom's shortest bond and so grow with it, are Fe1 2.39, Fe2 1.91, Ga −0.06 μB.", "This is the lowest state found from 14 collinear starts. On the structure relaxed from parallel spins, rougher runs with fewer k-points give the states these energies in meV per Fe, by the share of pairs that are opposed: parallel, 0; 1/4 of Fe1–Fe2 at 2.50 Å and half of Fe2–Fe2 at 2.89 Å, +55; 1/4 of Fe1–Fe2 at 2.50 Å and 1/3 of Fe2–Fe2 at 2.89 Å, +65. With each relaxed and with the full k-points, the best other state of this shape lies 49 meV per Fe higher. One opposed order ends in a cell of another shape, which differs from this one by a strain of up to 8%, and lies 44 meV per Fe above this state. That isn't a coupling of the spins, and isn't counted as one. An order that turns over less often, as with two layers up and two down, or unevenly, as with one spin in four, lies closer to parallel spins, at +44 meV per Fe with the full k-points, but isn't counted as the best other state. The list leaves out further states, from +84 up.", "Band gap (rVV10): none, so it is a metal. The density of states at the Fermi level, averaged over about 0.1 eV, is 0.77 per eV per atom. Its spin polarisation is 37%, in favour of the minority spin."]}, "run_times": {"this_calculation": ["VASP, rVV10 single point, 17 runs: from 20 s (4 atoms, 8×8×8 k-mesh, light settings) to 55 min (8 atoms, 256 k-points, spin-polarised, light settings) on 16 vCPUs, summing to 1.7 h.", "VASP, rVV10 single point, 2 runs (16 atoms, spin-polarised): 6.8 min (128 k-points, light settings) and 12 min (240 k-points) on 32 vCPUs (AMD EPYC).", "The learned potential PET-OMat, finite-difference Hessian to precondition DFT's relaxation, 8 runs: from 7 s (4 atoms) to 16 s (16 atoms) on 4 vCPUs (AMD EPYC), summing to 97 s.", "VASP, rVV10 relaxation, 6 runs (spin-polarised): from 81 s (4 atoms, 432 k-points, 3 steps) to 17 min (8 atoms, 192 k-points, 7 steps) on 16 vCPUs, summing to 43 min.", "VASP, rVV10 relaxation, 3 runs (16 atoms, spin-polarised): from 8.4 min (108 k-points, 3 steps) to 51 min (108 k-points, 8 steps) on 32 vCPUs, summing to 79 min.", "VASP, rVV10 single point with band energies (4 atoms, 13×13×13 k-mesh, bands at 96 k-points, spin-polarised): 89 s on 16 vCPUs (AMD EPYC).", "Together these used 92 vCPU-hours."]}}